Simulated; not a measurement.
{"formula": "Ag3TaTe4", "space_group": "P-43m", "property": "band gap", "method": {"name": "HSE06, without phonons or spin–orbit coupling, but for the values that name the coupling", "program": "dft", "known_error": "In our tests on nine compounds of Cu with an early transition metal, HSE06 was usually too wide, by 0.3 eV on average, and in two such oxides of Ag it was within 0.25."}, "notes": ["HSE06's band edges were sought on its k-mesh, at points where the ground state's bands lie at or near their edges, and where its own levels pointed to a narrower gap. So a place that symmetry doesn't fix is usually taken from those bands, and is only rough.", "The change that spin–orbit coupling makes to the gap is from HSE06 made self-consistent with it.", "Coordinates of k are in the reciprocal axes of the conventional cell."], "structure": {"cell": {"a": 6.352}, "sites": [["Ag", "3c", 0, 0.5, 0.5], ["Ta", "1b", 0.5, 0.5, 0.5], ["Te", "4e", 0.2548, 0.2548, 0.2548]], "relaxed_in": "r²SCAN+rVV10", "starting_structure": "a calculated one, made by putting other elements into a structure from the Materials Project or the Crystallography Open Database and relaxing it with the learned potential PET-OMat"}, "values": {"band_gap_eV": 1.9, "gap_type": "indirect", "valence_top_at": "R", "conduction_bottom_at": "X", "least_direct_gap_eV": 2.29, "least_direct_gap_at": "near k = (0.5, 0.5, 0.2)", "band_gap_with_spin_orbit_eV": 1.75, "least_direct_gap_with_spin_orbit_eV": 2.25}, "ground_state": {"method": "r²SCAN+rVV10", "program": "dft", "energy_above_hull_meV_per_atom": 0, "band_gap_eV": 1.43, "band_gap_with_spin_orbit_eV": 1.31, "magnetic_order": "none"}, "notes_on_the_results": {"notes": ["The remaining notes are on the crystal's structure and ground state.", "The crystal's relaxation began in space group Cmm2 with 8 atoms in the primitive cell, and ended within 0.03 Å of the higher symmetry of space group P-43m."]}, "run_times": {"this_property": ["HSE06 single point with band energies, 2 runs (8 atoms): 31 s (54 k-points, bands at 8 k-points) and 62 s (3×3×3 k-mesh, bands at 5 k-points) on 16 vCPUs.", "HSE06+SOC single point with band energies (8 atoms, 3×3×3 k-mesh, bands at 5 k-points): 3.1 min on 16 vCPUs (AMD EPYC).", "Together these used 74 vCPU-minutes."]}}